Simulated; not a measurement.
{"formula": "SrSnO3", "space_group": "P2_1/m", "property": "Bader charges", "method": {"name": "r²SCAN, with Bader's analysis of the density", "program": "our DFT code", "known_error": "In our tests on over 100 crystals, our DFT code's and VASP's mean charges of an element differed by 0.01 e in the median, and by about 0.3 e at most, in perchlorates, where our DFT code's match a calculation with all the electrons."}, "notes": ["A Bader charge is not an oxidation state: in a salt it's usually smaller, and in an alloy it also counts how the atoms share the space.", "Our own script averages the atoms' charges, and gives any maximum of the density on a bond between two like atoms of a non-metal or metalloid to those atoms.", "The values leave out spin–orbit coupling.", "The remaining notes are on the crystal's structure and ground state.", "The gap in r²SCAN is typically 20 to 30% too narrow, by our tests."], "structure": {"cell": {"a": 6.241, "b": 4.105, "c": 6.82, "beta": 107.34}, "sites": [["Sr", "2e", 0.0071, 0.25, 0.2433], ["Sn", "2e", 0.4957, 0.25, 0.6865], ["O", "2e", 0.1807, 0.25, 0.6664], ["O", "2e", 0.4782, 0.25, 0.3768], ["O", "2e", 0.7948, 0.25, 0.8775]], "relaxed_in": "r²SCAN", "starting_structure": "a calculated one from the Open Quantum Materials Database"}, "values": {"mean_charges_e": {"Sr": 1.65, "Sn": 2.41, "O": -1.35}, "mean_basin_volumes_Å3": {"Sr": 17.4, "Sn": 13.6, "O": 17.5}}, "ground_state": {"method": "r²SCAN", "program": "our DFT code", "energy_above_hull_meV_per_atom": 153, "magnetic_order": "none"}, "notes_on_the_results": {"notes": ["The remaining notes are on the crystal's structure and ground state.", "The crystal lies 153 meV per atom above another structure of this formula, a measured one (COD 9014162) in space group Pnma."]}, "run_times": {"this_property": ["Our DFT code, r²SCAN single point with Bader charges (10 atoms, 240 k-points): 27 s on 4 vCPUs (Intel Xeon)."]}}